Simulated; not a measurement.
{"formula": "CaFeTi2N4", "space_group": "Cmcm", "property": "magnetic ground state among collinear orders", "method": {"name": "r²SCAN", "program": "dft", "known_error": "On metals of V to Ni other than oxides and halides in our tests, it told rightly whether a magnet has a net moment or is an antiferromagnet in 82 of 96, made strong magnets' net moments 14% too large on average, and gave moments to 13 of 22 that have no magnetic order. Its competing phases and elements may have used any of our builds. Put on one zero, their energies agreed within 0.13 meV per atom in nine of ten, but about one magnetic run in fifty ended in another state."}, "notes": ["The moments are spins alone, and a site's is that within a sphere whose radius is about 0.4 of its atom's shortest bond.", "A label such as N3 counts that element's sites, in the structure's order.", "Plain r²SCAN's moments in the antiferromagnetic metals that we tested were about right where the measured ones are large, but 1 to 2 μB too high where those are about 2 μB or less. Plain r²SCAN also gives moments, small or large, to many metals that have no magnetic order."], "caution": "Some of these results are doubtful; see the notes after them.", "structure": {"cell": {"a": 3.064, "b": 10.546, "c": 10.797}, "sites": [["Ca", "4c", 0, 0.1084, 0.25], ["Fe", "4c", 0, 0.8407, 0.25], ["Ti", "8f", 0, 0.3686, 0.0386], ["N", "4a", 0, 0, 0], ["N", "4c", 0, 0.4372, 0.25], ["N", "8f", 0, 0.2634, 0.6078]], "relaxed_in": "r²SCAN", "starting_structure": "a calculated one from the Alexandria database"}, "values": {"magnetic_order": "antiferromagnetic", "kind_of_order_is_decided_in_this_method": true, "net_moment_μB_per_formula_unit": 0.0, "site_moments_μB": {"Fe": [2.66, -2.66], "N3": [0.09, -0.09]}, "list_of_orders": [{"order": "the ground state's order (spins opposed in all of the Fe–Fe pairs at 3.07 Å, half at 5.90 Å and none at 6.34 Å)", "energy_meV_per_magnetic_atom": -314}, {"order": "spins opposed in all of the Fe–Fe pairs at 3.07 Å, half at 5.90 Å and half at 6.34 Å", "energy_meV_per_magnetic_atom": -300}, {"order": "spins opposed in all of the Fe–Fe pairs at 3.07 Å, half at 5.90 Å and all at 6.34 Å", "energy_meV_per_magnetic_atom": -297}, {"order": "spins opposed in half of the Fe–Fe pairs at 3.07 Å, 1/4 at 5.90 Å and none at 6.34 Å", "energy_meV_per_magnetic_atom": -156}, {"order": "parallel spins", "energy_meV_per_magnetic_atom": 0}]}, "ground_state": {"method": "r²SCAN", "program": "dft", "energy_above_hull_meV_per_atom": 56}, "notes_on_the_results": {"notes": ["By their coarse meshes of k-points, the list's energies can be several meV off.", "Spins are opposed in all of the Fe–Fe pairs at 3.06 Å. The spins form (110) layers 0.9 to 2.0 Å apart, two up and two down.", "This is the lowest state found from 13 collinear starts. The list's distances and energies, per Fe, are from rougher runs with fewer k-points, on the structure relaxed from parallel spins. With the two compared states relaxed and with the full k-points, this state lies 339 meV per Fe below parallel spins. The list leaves out further states, from −151 up.", "In its magnetic order, a distortion shifts atoms by up to 0.02 Å, which is averaged out in the structure that is given.", "Without a U, r²SCAN may turn an insulating nitride with moments into a metal: in our tests HSE06 opened a gap of over 0.3 eV in 12 of 40 such metals."]}}